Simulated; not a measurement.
{"formula": "Sr2Fe4GeP3", "space_group": "Amm2", "property": "magnetic ground state among collinear orders", "method": {"name": "r²SCAN", "program": "dft", "known_error": "On metals of V to Ni other than oxides and halides in our tests, it told rightly whether a magnet has a net moment or is an antiferromagnet in 82 of 96, made strong magnets' net moments 14% too large on average, and gave moments to 13 of 22 that have no magnetic order. Its competing phases and elements may have used any of our builds. Put on one zero, their energies agreed within 0.13 meV per atom in nine of ten, but about one magnetic run in fifty ended in another state."}, "notes": ["The moments are spins alone, and a site's is that within a sphere whose radius is about 0.4 of its atom's shortest bond.", "r²SCAN puts the magnetic metals Cr, Fe and Co too low in energy beside many of their compounds, so one that has been made can seem unstable, most of all where that element is among its competing phases.", "Plain r²SCAN's moments in the antiferromagnetic metals that we tested were about right where the measured ones are large, but 1 to 2 μB too high where those are about 2 μB or less. Plain r²SCAN also gives moments, small or large, to many metals that have no magnetic order."], "caution": "Some of these results are doubtful; see the notes after them.", "values": {"magnetic_order": "antiferromagnetic", "kind_of_order_is_decided_in_this_method": true, "net_moment_μB_per_formula_unit": 0.0, "site_moments_μB": {"Fe": [2.51, -2.51]}, "list_of_orders": [{"order": "the ground state's order (spins opposed in none of the Fe–Fe pairs at 2.58 Å, all at 2.75 Å, all at 2.80 Å, none at 6.07 Å, all at 6.11 Å and none at 6.13 Å)", "energy_meV_per_magnetic_atom": -208}, {"order": "spins opposed in none of the Fe–Fe pairs at 2.58 Å, all at 2.75 Å, all at 2.80 Å, none at 6.07 Å, none at 6.11 Å and none at 6.13 Å", "energy_meV_per_magnetic_atom": -194}, {"order": "spins opposed in none of the Fe–Fe pairs at 2.58 Å, all at 2.75 Å, half at 2.80 Å, all at 6.07 Å, all at 6.11 Å and none at 6.13 Å", "energy_meV_per_magnetic_atom": -193}, {"order": "spins opposed in all of the Fe–Fe pairs at 2.58 Å, none at 2.75 Å, half at 2.80 Å, none at 6.07 Å, none at 6.11 Å and all at 6.13 Å", "energy_meV_per_magnetic_atom": -146}, {"order": "parallel spins", "energy_meV_per_magnetic_atom": 0}]}, "structure": {"cell": {"a": 5.383, "b": 5.554, "c": 12.218}, "sites": [["Sr", "2a", 0, 0, 0.0006], ["Sr", "2b", 0.5, 0, 0.5], ["Fe", "8f", 0.2602, 0.2473, 0.7444], ["Ge", "2a", 0, 0, 0.3576], ["P", "2a", 0, 0, 0.6455], ["P", "2b", 0.5, 0, 0.1398], ["P", "2b", 0.5, 0, 0.85]], "relaxed_in": "r²SCAN", "starting_structure": "a calculated one, made by putting other elements into a structure from the Materials Project or the Crystallography Open Database and relaxing it with the learned potential PET-OMat"}, "ground_state": {"method": "r²SCAN", "program": "dft", "energy_above_hull_meV_per_atom": 53}, "notes_on_the_results": {"notes": ["By their coarse meshes of k-points, the list's energies can be several meV off.", "Spins are parallel out to 2.58 Å, and opposed in all of the Fe–Fe pairs at 2.75 Å and in all at 2.80 Å.", "This is the lowest state found from 42 collinear starts. The list's distances and energies, per Fe, are from rougher runs with fewer k-points, on one structure close to the final one. With the two compared states relaxed and with the full k-points, this state lies 141 meV per Fe below parallel spins. The list leaves out further states, from −135 up.", "Parallel spins gain 45 meV per Fe over the state without moments, to which they first led, when they are relaxed from the opposed order's symmetrised structure and larger moments. That shifts atoms by up to 0.33 Å, and the gain includes any tilts or other moves that come with it. The comparison of the orders is with that state."]}}